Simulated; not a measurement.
{"formula": "C17H13CuIN3S", "space_group": "P-1", "property": "Bader charges", "method": {"name": "r²SCAN+rVV10, with Bader's analysis of the density", "program": "our DFT code", "known_error": "In our tests on over 100 crystals, our DFT code's and VASP's mean charges of an element differed by 0.01 e in the median, and by about 0.3 e at most, in perchlorates, where our DFT code's match a calculation with all the electrons."}, "notes": ["Sites are numbered by element in the order of the structure's list, and are given only where an element's atoms differ by 0.05 e or more.", "A Bader charge is not an oxidation state: in a salt it's usually smaller, and in an alloy it also counts how the atoms share the space.", "Our own script averages the atoms' charges, and gives any maximum of the density on a bond between two like atoms of a non-metal or metalloid to those atoms.", "The values leave out spin–orbit coupling.", "The remaining notes are on the crystal's structure and ground state.", "r²SCAN binds monovalent Cu in halides too weakly against divalent Cu and the metal, by 0.3 to 0.5 eV for each Cu atom in our tests against measurement. So it makes the real CuCl, CuBr and CuI unstable, and halides with less Cu too stable.", "r²SCAN+rVV10 puts Cu's and Ag's filled d levels too high, so such a compound's gap is typically 0.6 to 1.1 eV too narrow, and can close."], "structure": {"cell": {"a": 7.705, "b": 9.156, "c": 13.095, "alpha": 85.08, "beta": 72.64, "gamma": 67.89}, "sites": [["N", "2i", 0.0208, 0.4925, 0.2649], ["N", "2i", 0.2072, 0.9832, 0.9111], ["N", "2i", 0.2938, 0.3289, 0.5844], ["H", "2i", 0.0868, 0.0866, 0.5006], ["H", "2i", 0.0743, 0.7586, 0.7873], ["H", "2i", 0.1462, 0.5886, 0.9375], ["H", "2i", 0.2033, 0.748, 0.3611], ["H", "2i", 0.2103, 0.456, 0.1122], ["H", "2i", 0.2293, 0.0883, 0.9019], ["H", "2i", 0.2665, 0.6783, 0.0722], ["H", "2i", 0.3118, 0.0531, 0.311], ["H", "2i", 0.302, 0.9393, 0.0467], ["H", "2i", 0.3458, 0.7896, 0.6447], ["H", "2i", 0.4001, 0.1771, 0.1359], ["H", "2i", 0.4826, 0.4886, 0.3057], ["H", "2i", 0.476, 0.8803, 0.4654], ["Cu", "2i", 0.1645, 0.2763, 0.7364], ["C", "2i", 0.0054, 0.2074, 0.4845], ["C", "2i", 0.0312, 0.5743, 0.6397], ["C", "2i", 0.0705, 0.2674, 0.3818], ["C", "2i", 0.1244, 0.7949, 0.846], ["C", "2i", 0.1439, 0.9428, 0.835], ["C", "2i", 0.1541, 0.7013, 0.4388], ["C", "2i", 0.1646, 0.701, 0.9304], ["C", "2i", 0.1731, 0.4022, 0.1886], ["C", "2i", 0.1991, 0.4783, 0.559], ["C", "2i", 0.231, 0.176, 0.2992], ["C", "2i", 0.232, 0.7487, 0.0053], ["C", "2i", 0.2518, 0.892, 0.993], ["C", "2i", 0.2612, 0.5418, 0.4587], ["C", "2i", 0.2807, 0.2441, 0.2024], ["C", "2i", 0.4293, 0.4432, 0.3832], ["C", "2i", 0.4515, 0.2388, 0.5114], ["C", "2i", 0.4758, 0.7087, 0.5899], ["S", "2i", 0.088, 0.0691, 0.7359], ["I", "2i", 0.3979, 0.2722, 0.8478]], "relaxed_in": "r²SCAN+rVV10", "starting_structure": "a measured one from the Crystallography Open Database"}, "values": {"mean_charges_e": {"N": -1.32, "H": 0.11, "Cu": 0.59, "C": 0.15, "S": -0.12, "I": -0.61}, "charges_of_unlike_sites_e": {"H1": 0.07, "H2": 0.08, "H3": 0.1, "H4": 0.09, "H5": 0.07, "H6": 0.47, "H7": 0.09, "H8": 0.09, "H9": 0.12, "H10": 0.09, "H11": 0.07, "H12": 0.09, "H13": 0.06, "C1": -0.03, "C2": 0.5, "C3": -0.01, "C4": -0.01, "C5": 0.21, "C6": -0.03, "C7": -0.03, "C8": 0.56, "C9": 0.52, "C10": -0.03, "C11": 0.03, "C12": 0.44, "C13": 0.0, "C14": -0.02, "C15": -0.03, "C16": 0.57, "C17": -0.03}, "mean_basin_volumes_Å3": {"N": 13.1, "H": 6.6, "Cu": 15.3, "C": 10.6, "S": 30.2, "I": 53.7}}, "ground_state": {"method": "r²SCAN+rVV10", "program": "our DFT code", "energy_above_hull_meV_per_atom": 193, "magnetic_order": "none"}, "run_times": {"this_property": ["Our DFT code, r²SCAN+rVV10 single point with Bader charges (72 atoms, 60 k-points): 45 s on 16 vCPUs (AMD EPYC)."]}}